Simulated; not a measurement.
{"formula": "GeAs2Se4", "space_group": "R-3m", "property": "surface energy and band edges", "of": {"face": "(1 0 -1 7)", "termination": "Se, with GeAs2Se2 at 0.29 Å beneath it as cut"}, "method": {"name": "r²SCAN+rVV10 on a slab, with HSE06 for the band edges that are marked so", "program": "dft", "known_error": "In our tests on ten faces, ionisation energies were on average 0.4 eV off in HSE06 and 0.8 in r²SCAN, and up to 1.1 and 1.7 too low (MgO), and seven faces' affinities 0.3 and 0.4 eV off on average, and up to 0.9 and 1.2; the surface energy is untested."}, "notes": ["Layers, chains or molecules can stay where the learned potential left them, with forces under the limit, so the outer atoms' moves are unsure.", "The cut breaks 7.1 As–Se (2.62 to 2.82 Å) and 3.6 Ge–Se (2.75 Å) bonds per nm², for the two new faces together.", "The slab is bare and stoichiometric. A learned potential (PET-OMat) chose its cut and starting positions, from which r²SCAN+rVV10 relaxed it, with its middle held. A reconstruction may have been missed."], "caution": "Some of these results are doubtful; see the notes after them.", "structure": {"cell": {"a": 3.82, "c": 37.696}, "sites": [["Ge", "3a", 0, 0, 0], ["As", "6c", 0, 0, 0.4239], ["Se", "6c", 0, 0, 0.1282], ["Se", "6c", 0, 0, 0.2896]], "relaxed_in": "r²SCAN+rVV10", "starting_structure": "a calculated one, made by putting other elements into a structure from the Materials Project or the Crystallography Open Database and relaxing it with the learned potential PET-OMat", "slab": {"atoms": 42, "thickness_A": 16.9, "surface_cell": {"a": 3.82, "b": 14.87, "gamma": 97.4}}}, "values": {"surface_energy_J_per_m2": 0.31, "ionisation_energy_eV": 4.85, "electron_affinity_eV": 4.23, "ionisation_energy_hse06_eV": 4.95, "electron_affinity_hse06_eV": 4.12, "gap_at_face_eV": 0.62, "tensile_surface_stress_averaged_over_directions_N_per_m": -0.3, "outer_atoms_move_out_from_slab_middle_A": {"Se": -0.16}}, "ground_state": {"method": "r²SCAN+rVV10", "program": "dft", "energy_above_hull_meV_per_atom": 73, "magnetic_order": "none"}, "notes_on_the_results": {"notes": ["Relaxed in a learned potential, the crystal itself gains a little by distorting, which may have lowered this surface energy by up to 0.03 J/m².", "The surface stress isn't converged with thickness: a thinner slab gives -0.7 N/m.", "Another cut of this face gives 0.31 J/m².", "The remaining notes are on the crystal's structure and ground state.", "At its size, the gap in r²SCAN+rVV10 is typically 20 to 40% too narrow, by our tests, and can be under half the real one."]}, "run_times": {"this_property": ["The learned potential PET-OMat, first guess at the structure, which DFT may not use (7 atoms): 8 s on 4 vCPUs (AMD EPYC).", "The learned potential PET-OMat, screening and relaxations of candidate slabs, 3 runs (at most 128 atoms): from 54 s (1 face) to 2.8 min (15 faces) on 16 vCPUs, summing to 5.0 min.", "r²SCAN+rVV10 relaxation in a fixed cell (7 atoms, 36 k-points, cell with vacuum, 4 steps): 17 s on 4 vCPUs (Intel Xeon Platinum 8124M).", "r²SCAN+rVV10 single point, 6 runs: from 6 s (7 atoms, 25 k-points, cell with vacuum) to 20 s (7 atoms, 264 k-points) on 4 vCPUs (AMD EPYC), summing to 76 s.", "r²SCAN+rVV10 single point, 14 runs: from 9 s (14 atoms, 96 k-points) to 99 s (84 atoms, 12 k-points, cell with vacuum) on 16 vCPUs (AMD EPYC), summing to 8.1 min.", "r²SCAN+rVV10 relaxation in a fixed cell, 9 runs (cell with vacuum): from 9 s (14 atoms, 36 k-points, 4 steps) to 2.3 min (84 atoms, 6 k-points, 7 steps) on 16 vCPUs (AMD EPYC), summing to 9.6 min.", "r²SCAN+rVV10 single point with band energies, 5 runs (cell with vacuum): from 9 s (14 atoms, 64 k-points, bands at 16 k-points) to 3.5 min (84 atoms, 8 k-points, bands at 17 k-points) on 16 vCPUs (AMD EPYC), summing to 8.2 min.", "r²SCAN+rVV10 single point with band energies, 2 runs (7 atoms, bands at 1 k-point): 6 s (98 k-points) and 7 s (128 k-points) on 4 vCPUs (AMD EPYC).", "HSE06 single point with band energies (7 atoms, 98 k-points, bands at 7 k-points): 18 s on 16 vCPUs (AMD EPYC).", "HSE06 single point, 5 runs (cell with vacuum): from 10 s (7 atoms, 25 k-points) to 8.5 min (56 atoms, 6 k-points) on 16 vCPUs (AMD EPYC), summing to 18 min.", "Together these used 13 vCPU-hours.", "These runs were for 5 cuts of its faces together."]}}